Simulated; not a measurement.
{"formula": "YTa3O9", "space_group": "P2_1/m", "property": "point defect", "of": {"defect": "O vacancy", "site": ["O", "2e", 0.0994, 0.25, 0.979]}, "method": {"name": "r²SCAN supercell at one k-point, searched from several starting structures in PBEsol, corrected for its size, and set against HSE06's band edges", "program": "VASP 6.6.1, with our DFT code for the band edges and the permittivity, and pydefect 0.10.1 for the correction", "known_error": "Seven anion vacancies' levels were 0.6 eV from measured ones on average; formation energies were 0.5 eV off for Schottky and Frenkel pairs, nearly all in halides, and a like calculation of neutral oxygen vacancies was 0.8 eV off."}, "notes": ["In such a compound of Ta, HSE06's gap may be too wide as well as too narrow, and the levels' depths err with it. The edges' error also passes into the formation energies of charged states, and of those with a shallow or localised carrier.", "The remaining notes are on the crystal's structure and ground state.", "In a wide-gap oxide of Ti, V, Nb, Ta, Mo or W, the gap in r²SCAN is typically 0 to 15% below the measured edge of absorption, by our tests."], "caution": "Some of these results are doubtful; see the notes after them.", "structure": {"cell": {"a": 5.261, "b": 7.449, "c": 8.221, "beta": 92.45}, "sites": [["Y", "2e", 0.034, 0.25, 0.4351], ["Ta", "2a", 0, 0, 0], ["Ta", "4f", 0.4724, 0.0076, 0.6978], ["O", "2e", 0.0994, 0.25, 0.979], ["O", "2e", 0.3357, 0.25, 0.6546], ["O", "2e", 0.4232, 0.25, 0.3126], ["O", "4f", 0.148, 0.5641, 0.7844], ["O", "4f", 0.2589, 0.5428, 0.467], ["O", "4f", 0.3254, 0.556, 0.1196]], "relaxed_in": "r²SCAN", "starting_structure": "a calculated one from the Materials Project"}, "values": {"host_band_gap_eV": 4.89, "stable_charges": [2, 1, 0], "further_charges_may_be_stable": true, "transition_levels": [{"charges": "+2/+1", "above_valence_band_eV": 4.74, "below_conduction_band_eV": 0.15, "kind": "electron localised at the defect"}, {"charges": "+1/0", "above_valence_band_eV": null, "below_conduction_band_eV": null}], "formation_energy_with_fermi_level_at_valence_band_top_eV": {"+2": -7.15, "+1": -2.41, "0": null}, "formation_energy_with_fermi_level_in_mid_gap_eV": -2.26, "growth_for_these_energies": {"favours_the_defect": "most", "chemical_potentials_from_elements_at_0_K_eV": {"O": -4.3}, "in_equilibrium_with": ["solid YTaO₄ from the Materials Project", "solid YTa₇O₁₉ from the Materials Project", "solid Ta₄O₅ (structure by analogy)"]}, "opposite_growth": {"chemical_potentials_from_elements_at_0_K_eV": {"O": -1.1}, "in_equilibrium_with": ["O₂ gas at 1000 K and 1 bar"], "adds_to_formation_energy_eV": 3.2}, "unpaired_electrons": {"+2": 0, "+1": 1}, "capture_of_a_carrier": {"charge_before": 1, "captures": "hole", "zero_phonon_line_eV": 4.74, "relaxation_energy_eV": 0.71, "mean_phonon_energy_meV": 86, "huang_rhys_factor": 8.3, "classical_barrier_to_nonradiative_capture_eV": 5.69, "emission_peak_if_radiative_eV": 4.03, "emission_width_at_300_K_eV": 0.6}}, "ground_state": {"method": "r²SCAN", "program": "our DFT code", "energy_above_hull_meV_per_atom": 1, "magnetic_order": "none"}, "notes_on_the_results": {"notes": ["By its imaginary polar vibration the perfect crystal would distort at 0 K, and these numbers are for the undistorted form.", "Charges from +2 to 0 were calculated, in a supercell of 104 atoms whose images lie 11.1 Å apart. There, at one mean-value k-point, away from Γ, VASP relaxed seven defect structures with PBEsol, and then, with r²SCAN, the best at each charge that the defect held. A relaxation stops, often at its first step in the second functional, once it is predicted to gain under 4 meV more in the first or 8 meV in the second, and that gain is counted. One that runs out of steps may have up to 50 meV left. The size correction (after Kumagai and Oba) uses a static permittivity taken as 27 to over 200 by axis. In our DFT code's perturbation theory with r²SCAN a polar vibration is imaginary, at 38i cm⁻¹, so the crystal has no static permittivity of its own, and that vibration is taken as real and very soft. Of three sites it is on the one that is lowest at a charge of +2, by 1.69 and 1.88 eV in PBEsol. Its other charges were started only there, and on another site its levels may differ. Of the six sites that O has, only three were calculated.", "Aligned by the mean electrostatic potential, HSE06's valence-band top lies 0.69 eV below r²SCAN's, and its conduction-band bottom 0.31 eV above r²SCAN's, whose gap is 3.89 eV with the supercell's settings. These values leave out spin–orbit coupling, which narrows the ground state's gap by 0.05 eV. Unless it is said below, a deep level stays put while those edges move, so its depth changes by that edge's shift.", "At the level (+2/+1) the electron is localised on a single Ta (one with 5 O neighbours). Its energy is taken from the orbital that it fills, in the distorted cell with that orbital empty, since r²SCAN would spread it out, and moves with the conduction-band bottom from r²SCAN to HSE06. The level (+1/0) isn't given: a further electron may well be held like the one before it, but this method can't show how deeply. It isn't known whether the defect can turn negative.", "At a charge of +2, its 2 nearest Ta (at first 1.94 Å away) move about 0.35 Å outwards. At a charge of +1 the defect has the localised electron. 49% of its orbital is on one Ta, with 18% in all on two more Ta nearby. The first Ta's 5 bonds to O, of 1.78 to 1.99 Å, lengthen by between 0.02 and 0.07 Å.", "At a charge of +1 the defect can capture a hole from the valence-band top, which frees 4.74 eV. The atoms then move, by 1.7 amu^½ Å in mass-weighted distance, and give 0.71 eV to phonons, so the emission peaks at 4.03 eV. Of that relaxation, 0.34 eV is the correction for the cell's size, mostly for the ions' polarisation beyond it. The motion and its forces are only those within the cell. By the forces that set off that motion, the phonons' mean energy is 86 meV, and so the Huang–Rhys factor is 8.3. That makes the band 0.58 eV wide at half its height in the cold, and 0.60 eV at 300 K. The two states' parabolas cross 5.7 eV up, which is the classical barrier to capture without light. Any error in HSE06's gap passes into these energies. Stiff modes rule the phonons' mean energy, so the Huang–Rhys factor is a lower bound. In our tests in GaN, this method's emission peaks were 0.15 to 0.9 eV too low.", "Whether the perfect crystal traps an electron as deeply isn't known.", "These numbers aren't settled, and are only for information. With the Fermi level at the valence-band top, the formation energy came out at 2.48 eV or less at a charge of 0. A bound isn't a run's energy, but that of the next charge with a weakly bound carrier added.", "O₂ is taken as no richer than at 1000 K and 1 bar, and all else is at 0 K. With the Fermi level less than 3.57 eV above the valence-band top its energy is below zero, so it would form until it had pushed the Fermi level back.", "The remaining notes are on the crystal's structure and ground state.", "Learned potentials relaxed some other structures of this formula and put them higher, and DFT didn't calculate them, so one may still be lower."]}, "run_times": {"this_property": ["Our DFT code, r²SCAN single point (26 atoms, 36 k-points): 12 s on 4 vCPUs (Intel Xeon 6975P-C).", "Our DFT code, HSE06 single point with band energies (26 atoms, 16 k-points, bands at 5 k-points): 2.1 min on 16 vCPUs (AMD EPYC).", "Our DFT code, r²SCAN single point with band energies (26 atoms, 72 k-points, bands at 4 k-points): 10 s on 16 vCPUs (AMD EPYC).", "Our DFT code, r²SCAN DFPT Γ-point phonons, permittivity and Born charges with their ground state (26 atoms, 36 k-points, further k-points of its own for the field's response): 71 s on 16 vCPUs (AMD EPYC).", "Our DFT code, r²SCAN DFPT Γ-point phonons with their ground state (26 atoms, 112 k-points): 2.3 min on 16 vCPUs (AMD EPYC).", "pydefect, finite-size charge corrections, 9 runs: 3 to 8 s each on 4 vCPUs (AMD EPYC), summing to 37 s.", "Its runs, timed or not, include those on the perfect crystal, and any on an element, but not those behind its hull of competing phases."]}}